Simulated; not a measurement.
{"formula": "SrEuNiO2Br2", "space_group": "I4mm", "property": "band gap and magnetic moments under pressure", "method": {"name": "r²SCAN+U (U = 2.4 eV on Ni), from cells of slightly less and more volume with the shape and atoms relaxed, at 0 K", "program": "dft", "known_error": "In our tests of r²SCAN on nine mostly stiff crystals without moments, the gap's dE/d ln V was on average 1.0 eV from the measured one and its dE/dP 7 meV per GPa, though a soft crystal's error per GPa can be many times that, and those tests say nothing of a magnet's slopes."}, "notes": ["The remaining notes are on the crystal's structure and ground state.", "r²SCAN can make the volume of a compound of divalent Eu 5% too small.", "Going by its formulas, the lowest mixture of competing phases holds more trivalent Eu than the crystal does. r²SCAN binds that ion too weakly, and so puts the crystal too low against that mixture, by up to about 40 meV per atom.", "r²SCAN puts europium's filled 4f states too high, so the real gap may be much wider than r²SCAN's.", "r²SCAN+U can choose the wrong magnetic order, or give one to a crystal that really has none."], "caution": "Some of these results are doubtful; see the notes after them.", "structure": {"cell": {"a": 4.059, "c": 16.7}, "sites": [["Sr", "2a", 0, 0, 0], ["Eu", "2a", 0, 0, 0.1907], ["Ni", "2a", 0, 0, 0.597], ["O", "4b", 0, 0.5, 0.098], ["Br", "2a", 0, 0, 0.4222], ["Br", "2a", 0, 0, 0.7702]], "relaxed_in": "r²SCAN+U (U = 2.4 eV on Ni)", "starting_structure": "a calculated one from the Open Quantum Materials Database"}, "values": {"gap_slope_with_pressure_meV_per_GPa": null, "gap_slope_with_log_volume_eV": -0.53, "least_direct_gap_slope_with_log_volume_eV": -0.39, "log_moment_slope_with_log_volume": -0.01, "hydrostatic_bulk_modulus_GPa": null}, "ground_state": {"method": "r²SCAN+U", "program": "dft", "energy_above_hull_meV_per_atom": 133, "band_gap_eV": 0.11, "magnetic_order": "antiferromagnetic"}, "notes_on_the_results": {"notes": ["With 1% less and more volume (steps of 0.01 in ln V), and the shape and atoms relaxed, in the same magnetic order, the pressure changes by +0.24 and −0.20 GPa, which is a bulk modulus of 22.2 GPa. Each 1% of volume changes a by 0.00% and c by 1.01%. Since layers, chains and molecules are too easily squeezed without dispersion forces, that modulus can't be trusted, and nor can a slope per GPa, so neither counts as a result.", "The r²SCAN+U gap changes by +5 meV when squeezed and by −5 meV when stretched, so dE/d ln V is −0.53 eV and dE/dP is 23.9 meV per GPa.", "The least direct gap changes by +4 meV when squeezed and by −4 meV when stretched, so its dE/d ln V is −0.39 eV and its dE/dP is 17.5 meV per GPa.", "The integral of the spin density's size, which is 1.25 μB per atom, changes by 0.00% when squeezed and by −0.01% when stretched, so d ln m/d ln V is −0.01.", "A slope of under 1 eV in the volume is within the method's error, so even its sign is unsure.", "The remaining notes are on the crystal's structure and ground state.", "The lowest calculated mixture of competing phases rests on the fitted energy of Ni, with which that metal's compounds are usually off by 0.1 eV for each of its atoms, and seldom by over 0.3. Alloys and other metal-rich compounds of Ni are left out in r²SCAN+U, and one of them might lower the mixture."]}, "run_times": {"this_property": ["r²SCAN+U relaxation in a fixed cell, 6 runs (14 atoms, 160 k-points, spin-polarised): from 12 s (1 step) to 48 s (4 steps) on 16 vCPUs, summing to 2.5 min.", "r²SCAN+U single point with band energies, 3 runs (14 atoms, 160 k-points, bands at 100 k-points, spin-polarised): 27 to 34 s each on 16 vCPUs (AMD EPYC), summing to 91 s.", "Together these used 65 vCPU-minutes."]}}